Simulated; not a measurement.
{"formula": "Sc4FePt", "space_group": "C2/c", "property": "magnetic moments under pressure", "method": {"name": "r²SCAN, from cells of slightly less and more volume with the shape and atoms relaxed, at 0 K", "program": "dft", "known_error": "In our tests of r²SCAN on three strongly magnetic metals, the net moment's fall with pressure was within 12% of the measured one in two of them, but three times too small in YFe₂, and in 29 crystals whose d ln m/d ln V was 1 or more, another meta-GGA found no magnetic order in half, and typically differed by a factor of two in the rest."}, "notes": ["The values leave out spin–orbit coupling.", "The remaining notes are on the crystal's structure and ground state.", "r²SCAN puts the magnetic metals Cr, Fe and Co too low in energy beside many of their compounds, so one that has been made can seem unstable, most of all where that element is among its competing phases.", "r²SCAN can give a metal moments that are too large, or that the real one lacks, and can choose the wrong order."], "values": {"log_moment_slope_with_log_volume": 1.11, "hydrostatic_bulk_modulus_GPa": 67.6}, "structure": {"cell": {"a": 8.224, "b": 12.221, "c": 5.585, "beta": 119.92}, "sites": [["Sc", "8f", 0.1249, 0.1755, 0.0944], ["Sc", "8f", 0.2024, 0.4357, 0.2895], ["Fe", "4e", 0, 1.0011, 0.25], ["Pt", "4e", 0, 0.638, 0.25]], "relaxed_in": "r²SCAN", "starting_structure": "a calculated one from the Alexandria database"}, "ground_state": {"method": "r²SCAN", "program": "dft", "energy_above_hull_meV_per_atom": 107, "magnetic_order": "antiferromagnetic"}, "notes_on_the_results": {"notes": ["With 2% less and more volume (steps of 0.02 in ln V), and the shape and atoms relaxed, in the same magnetic order, the pressure changes by +1.40 and −1.30 GPa, which is a bulk modulus of 67.6 GPa. Each 1% of volume changes a by 0.43%, b by 0.35% and c by 0.47%, and the angles too.", "The integral of the spin density's size, which is 0.74 μB per atom, changes by −2.20% when squeezed and by +2.23% when stretched, so d ln m/d ln V is 1.11."]}, "run_times": {"this_property": ["r²SCAN relaxation in a fixed cell, 9 runs (24 atoms, 180 k-points, spin-polarised): from 66 s to 4.1 min (both of those: 2 steps) on 16 vCPUs, summing to 24 min."]}}